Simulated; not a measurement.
{"formula": "Sr6AgIn3", "space_group": "P2_1/m", "property": "electric field gradients and quadrupole couplings", "method": {"name": "r²SCAN", "program": "dft", "known_error": "In our tests on 74 crystals, 83 quadrupole couplings of various elements lay typically 10% from the measured ones, and within 25% four times in five, though small ones can be far off."}, "notes": ["The gradients are for atoms at rest. Vzz is the tensor's principal value of largest size. A coupling is the size of eQVzz/h, for the isotope's tabulated quadrupole moment Q (Stone, IAEA, INDC(NDS)-0833, 2021). A site's number counts its element's sites in the structure's order.", "Spin–orbit coupling is left out, which can move the gradients at and beside In. In our tests it moved some heavy elements' by next to nothing, and Bi's in Bi₂Se₃ by over half."], "caution": "Some of these results are doubtful; see the notes after them.", "values": {"sites": {"Sr1": {"Vzz_1e21_V_per_m2": 1.6, "asymmetry": 0.97, "isotope": "87Sr", "quadrupole_coupling_size_MHz": 11.8, "highest_NQR_line_MHz": 1.81}, "Sr2": {"Vzz_1e21_V_per_m2": -1.47, "asymmetry": 0.74, "isotope": "87Sr", "quadrupole_coupling_size_MHz": 10.9, "highest_NQR_line_MHz": 1.73}, "Sr3": {"Vzz_1e21_V_per_m2": 0.46, "asymmetry": 0.86, "isotope": "87Sr", "quadrupole_coupling_size_MHz": 3.37, "highest_NQR_line_MHz": 0.526}, "Sr4": {"Vzz_1e21_V_per_m2": -2.23, "asymmetry": 0.55, "isotope": "87Sr", "quadrupole_coupling_size_MHz": 16.4, "highest_NQR_line_MHz": 2.67}, "Sr5": {"Vzz_1e21_V_per_m2": -2.9, "asymmetry": 0.32, "isotope": "87Sr", "quadrupole_coupling_size_MHz": 21.4, "highest_NQR_line_MHz": 3.53}, "Sr6": {"Vzz_1e21_V_per_m2": -3.78, "asymmetry": 0.07, "isotope": "87Sr", "quadrupole_coupling_size_MHz": 27.9, "highest_NQR_line_MHz": 4.65}, "Ag": {"Vzz_1e21_V_per_m2": 4.91, "asymmetry": 0.36}, "In1": {"Vzz_1e21_V_per_m2": -5.13, "asymmetry": 0.78, "Vzz_axis": "at 75° to its shortest bond (to Sr)", "isotope": "115In", "quadrupole_coupling_size_MHz": 95.7, "highest_NQR_line_MHz": 15.1}, "In2": {"Vzz_1e21_V_per_m2": -12.8, "asymmetry": 0.47, "Vzz_axis": "along b", "isotope": "115In", "quadrupole_coupling_size_MHz": 239, "highest_NQR_line_MHz": 39.0}, "In3": {"Vzz_1e21_V_per_m2": -10.2, "asymmetry": 0.49, "Vzz_axis": "at 61° to its shortest bond (to Sr)", "isotope": "115In", "quadrupole_coupling_size_MHz": 190, "highest_NQR_line_MHz": 31.1}}}, "structure": {"cell": {"a": 10.093, "b": 5.691, "c": 13.339, "beta": 112.15}, "sites": [["Sr", "2e", 0.019, 0.25, 0.4151], ["Sr", "2e", 0.2542, 0.25, 0.9981], ["Sr", "2e", 0.3708, 0.25, 0.3628], ["Sr", "2e", 0.3713, 0.25, 0.6464], ["Sr", "2e", 0.6577, 0.25, 0.1676], ["Sr", "2e", 0.8296, 0.25, 0.8407], ["Ag", "2e", 0.5444, 0.25, 0.9044], ["In", "2e", 0.0737, 0.25, 0.7223], ["In", "2e", 0.7428, 0.25, 0.529], ["In", "2e", 0.98, 0.25, 0.1375]], "relaxed_in": "r²SCAN", "starting_structure": "a calculated one from the Alexandria database"}, "ground_state": {"method": "r²SCAN", "program": "dft", "energy_above_hull_meV_per_atom": 48, "magnetic_order": "none"}, "notes_on_the_results": {"notes": ["By Löwdin's projections, In1's p orbital along the axis of Vzz holds 0.80 electrons, and the two across it 0.71 each on average; In2's p orbital along the axis of Vzz holds 0.97 electrons, and the two across it 0.79 each on average; In3's p orbital along the axis of Vzz holds 0.94 electrons, and the two across it 0.70 each on average. These counts move charge from anions to cations, so they compare only between sites with like neighbours, and to about 0.03 electron. In our tests such counts followed large changes of a gradient, but not always those of about 10%.", "At Sr1, Sr2, Sr3, Sr4, Sr5, Sr6 and Ag, a coarser mesh of k-points may change the gradient by up to a quarter, or by 0.04 × 10²¹ V/m² where it is small.", "Where the asymmetry is near 1, Vzz's sign and axis say little."]}, "run_times": {"this_property": ["r²SCAN single point with electric field gradients, 2 runs (20 atoms): 20 s (120 k-points) and 34 s (280 k-points) on 16 vCPUs (AMD EPYC).", "r²SCAN single point (20 atoms, 120 k-points): 33 s on 16 vCPUs (AMD EPYC).", "Together these used 23 vCPU-minutes."]}}